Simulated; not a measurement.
{"formula": "LaTaO4", "space_group": "P2_1/c", "property": "band gap under pressure", "method": {"name": "r²SCAN, from cells of slightly less and more volume with the shape and atoms relaxed, at 0 K", "program": "dft", "known_error": "In our tests of r²SCAN on nine mostly stiff crystals without moments, the gap's dE/d ln V was on average 1.0 eV from the measured one and its dE/dP 7 meV per GPa, though a soft crystal's error per GPa can be many times that."}, "notes": ["The slopes leave out spin–orbit coupling, which can change them.", "The remaining notes are on the crystal's structure and ground state.", "In a wide-gap oxide of Ti, V, Nb, Ta, Mo or W, the gap in r²SCAN is typically 0 to 15% below the measured edge of absorption, by our tests."], "caution": "Some of these results are doubtful; see the notes after them.", "structure": {"cell": {"a": 7.67, "b": 5.576, "c": 7.82, "beta": 101.42}, "sites": [["La", "4e", 0.1553, 0.2274, 0.4028], ["Ta", "4e", 0.3329, 0.7346, 0.1978], ["O", "4e", 0.1183, 0.5172, 0.1687], ["O", "4e", 0.165, -0.0099, 0.1368], ["O", "4e", 0.332, 0.6663, 0.948], ["O", "4e", 0.4473, 0.0833, 0.7894]], "relaxed_in": "r²SCAN", "starting_structure": "a measured one from the Crystallography Open Database"}, "values": {"gap_slope_with_pressure_meV_per_GPa": null, "gap_slope_with_log_volume_eV": null, "least_direct_gap_slope_with_log_volume_eV": null, "hydrostatic_bulk_modulus_GPa": null}, "ground_state": {"method": "r²SCAN", "program": "dft", "energy_above_hull_meV_per_atom": 0, "band_gap_eV": 3.97, "band_gap_with_spin_orbit_eV": 3.92, "magnetic_order": "none"}, "notes_on_the_results": {"notes": ["Under pressure the cell's shape doesn't follow smoothly, so the numbers that follow may be far off, and don't count as results. With 2% less and more volume (steps of 0.02 in ln V), and the shape and atoms relaxed, the pressure changes by +2.97 and −2.52 GPa, which is a bulk modulus of 137 GPa. Each 1% of volume changes a by 0.55%, b by 0.23% and c by 0.23%, and the angles too. The r²SCAN gap changes by +13 meV when squeezed and by +41 meV when stretched. Those make no single slope. The squeezed side alone gives a dE/d ln V of −0.63 eV and the stretched side 2.06, and neither counts as a result. The least direct gap changes by +1 meV when squeezed and by +43 meV when stretched. Those make no single slope. The squeezed side alone gives a dE/d ln V of −0.05 eV and the stretched side 2.16, and neither counts as a result."]}, "run_times": {"this_property": ["r²SCAN relaxation in a fixed cell, 9 runs (24 atoms, 120 k-points): from 26 s (3 steps) to 2.0 min (7 steps) on 16 vCPUs, summing to 11 min.", "r²SCAN single point with band energies, 3 runs (24 atoms, 32 k-points, bands at 58 k-points): 9 to 13 s each on 16 vCPUs (AMD EPYC), summing to 34 s.", "Together these used 3.0 vCPU-hours."]}}